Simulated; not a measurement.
{"formula": "Ca2H3Br", "space_group": "P-3m1", "property": "phonon spectrum", "method": {"name": "harmonic phonons by finite displacements in r²SCAN", "program": "The DFT code for the forces and phonopy 4.13 for the interpolation, with our own scripts for the force constants and sums", "known_error": "In our tests of r²SCAN on insulators without moments, the highest optical frequency at Γ, without any longitudinal shift, was typically 1.3% from the measured one (91 crystals) and the entropy at 298 K 1.2% (62), with nine in ten within about 6 and 4%, but one soft polar mode was 30% too low."}, "notes": ["The force constants are from frozen waves at 8 distinct wavevectors, on a superlattice that is at least 13 Å across.", "The LO–TO splitting is from Born charges and ε∞ found by perturbation theory with r²SCAN.", "The optical frequencies at Γ are without the shift of the longitudinal modes.", "The sums over the modes are given whether or not the crystal survives to each temperature, and leave out anharmonicity and thermal expansion.", "An instability between the calculated wavevectors could be missed, as could a weak one to a uniform strain.", "The Debye temperature is that of a Debye spectrum with the same mean frequency, and can lie far from the usual one, which rests on the sound waves.", "The dispersion's lines are in the reciprocal axes of the conventional cell, and run from Γ up to the wave that doubles the primitive cell. A point with * is interpolated, which is least sure for the lowest branches, and can make a real mode imaginary. At ζ = 0 the longitudinal modes have their shift for that direction.", "The remaining notes are on the crystal's structure and ground state.", "The gap in r²SCAN is typically 20 to 30% too narrow, by our tests."], "values": {"has_imaginary_modes": false, "highest_frequency_cm-1": 1149, "optical_frequencies_at_gamma_cm-1": [102, 102, 143, 149, 149, 261, 519, 519, 735, 881, 897, 1025, 1025, 1085, 1085], "highest_longitudinal_frequency_at_gamma_cm-1": 1149, "frequencies_at_zone_boundary_cm-1": {"A": [65, 65, 76, 76, 112, 134, 152, 152, 266, 520, 520, 766, 897, 1023, 1023, 1038, 1086, 1086], "L": [86, 101, 107, 126, 128, 151, 156, 190, 254, 532, 544, 674, 853, 944, 1019, 1089, 1101, 1135], "M": [86, 100, 112, 125, 127, 151, 160, 183, 267, 526, 543, 648, 866, 940, 1020, 1089, 1114, 1125]}, "dispersion_cm-1": {"(ζ, 0, 0)": {"ζ = 0": [0, 0, 0, 102, 114, 143, 149, 149, 261, 519, 735, 807, 881, 897, 1025, 1025, 1085, 1149], "ζ = 1/8*": [36, 38, 61, 103, 121, 141, 148, 170, 252, 523, 688, 775, 878, 916, 1024, 1051, 1086, 1144], "ζ = 1/4": [66, 72, 95, 107, 134, 142, 149, 210, 231, 530, 597, 724, 874, 934, 1024, 1087, 1089, 1133], "ζ = 3/8*": [83, 94, 108, 115, 134, 143, 158, 198, 253, 539, 540, 672, 869, 940, 1022, 1088, 1113, 1123], "ζ = 1/2": [86, 100, 112, 125, 127, 151, 160, 183, 267, 526, 543, 648, 866, 940, 1020, 1089, 1114, 1125]}, "(ζ, ζ, 0)": {"ζ = 0": [0, 0, 0, 102, 114, 143, 149, 149, 261, 519, 735, 807, 881, 897, 1025, 1025, 1085, 1149], "ζ = 1/6*": [66, 83, 99, 115, 137, 137, 177, 204, 226, 498, 623, 693, 871, 920, 1048, 1064, 1111, 1127], "ζ = 1/4": [86, 96, 107, 113, 142, 158, 180, 182, 243, 506, 597, 628, 868, 901, 1048, 1068, 1122, 1127], "ζ = 1/3*": [85, 104, 104, 111, 151, 151, 181, 181, 243, 563, 578, 578, 877, 877, 1051, 1058, 1128, 1128], "ζ = 1/2": [86, 100, 112, 125, 127, 151, 160, 183, 267, 526, 543, 648, 866, 940, 1020, 1089, 1114, 1125]}, "(0, 0, ζ)": {"ζ = 0": [0, 0, 0, 102, 102, 149, 149, 181, 261, 519, 519, 763, 897, 1025, 1025, 1037, 1085, 1085], "ζ = 1/8*": [19, 19, 33, 100, 100, 149, 149, 177, 262, 519, 519, 764, 897, 1025, 1025, 1037, 1085, 1085], "ζ = 1/4*": [37, 37, 64, 94, 94, 150, 150, 166, 264, 520, 520, 765, 897, 1024, 1024, 1037, 1086, 1086], "ζ = 3/8*": [54, 54, 84, 84, 93, 149, 151, 151, 265, 520, 520, 766, 897, 1023, 1023, 1038, 1086, 1086], "ζ = 1/2": [65, 65, 76, 76, 112, 134, 152, 152, 266, 520, 520, 766, 897, 1023, 1023, 1038, 1086, 1086]}}, "density_of_states": {"bin_width_cm-1": 100, "percent_of_modes": [13, 31, 6, 0, 0, 9, 6, 1, 5, 6, 13, 10]}, "mean_frequency_cm-1": 510, "mean_frequency_by_element_cm-1": {"Ca": 171, "H": 873, "Br": 98}, "debye_temperature_of_the_mean_frequency_K": 978, "widest_gap_cm-1": 225, "branch_groups": [{"branches": 8, "range_cm-1": [0, 217], "kinetic_energy_percent": {"Ca": 61, "Br": 37}}, {"branches": 1, "range_cm-1": [223, 267], "kinetic_energy_percent": {"Ca": 99}}, {"branches": 3, "range_cm-1": [492, 807], "kinetic_energy_percent": {"H": 97}}, {"branches": 6, "range_cm-1": [853, 1149], "kinetic_energy_percent": {"H": 99}}], "zero_point_energy_meV_per_atom": 94.8, "vibrational_free_energy_meV_per_atom": {"50 K": 95, "100 K": 92, "200 K": 81, "298 K": 64, "600 K": -20, "1000 K": -182}, "vibrational_entropy_J_per_K_mol_atoms": {"50 K": 2.0, "100 K": 6.7, "200 K": 14.3, "298 K": 20.0, "600 K": 32.9, "1000 K": 44.2}, "isochoric_heat_capacity_J_per_K_mol_atoms": {"50 K": 4.5, "100 K": 9.0, "200 K": 12.8, "298 K": 15.7, "600 K": 21.0, "1000 K": 23.3}, "isochoric_specific_heat_at_298_K_J_per_g_K": 0.577, "mean_on_site_force_constant_N_per_m": {"Ca": 91, "H": 49, "Br": 50}, "rms_displacement_along_one_axis_at_298_K_Å": {"Ca": 0.103, "H": 0.172, "Br": 0.109}, "rms_displacement_along_one_axis_at_0_K_Å": {"Ca": 0.054, "H": 0.148, "Br": 0.048}, "rms_displacement_by_axis_at_298_K_Å": {"Ca": {"c": 0.098, "perpendicular to c": 0.106}, "H": {"c": 0.179, "perpendicular to c": 0.168}, "Br": {"c": 0.101, "perpendicular to c": 0.113}}}, "structure": {"cell": {"a": 3.894, "c": 6.855}, "sites": [["Ca", "2d", "1/3", "2/3", 0.185], ["H", "1a", 0, 0, 0], ["H", "2d", "1/3", "2/3", 0.8512], ["Br", "1b", 0, 0, 0.5]], "relaxed_in": "r²SCAN", "starting_structure": "a calculated one from the Materials Project"}, "ground_state": {"method": "r²SCAN", "program": "dft", "energy_above_hull_meV_per_atom": 14, "magnetic_order": "none"}, "notes_on_the_results": {"notes": ["The zone's boundary is listed only where a wave doubles the cell. The softest mode there has 94% of its kinetic energy on Br, and moves the atoms mostly perpendicular to c. Br moves furthest."]}, "run_times": {"this_property": ["r²SCAN single point, 26 runs: from 6 s (6 atoms, 288 k-points) to 24 s (12 atoms, 144 k-points) on 4 vCPUs (AMD EPYC), summing to 8.3 min.", "r²SCAN single point, 22 runs (24 atoms, 72 k-points): 9 to 18 s each on 16 vCPUs (AMD EPYC), summing to 4.3 min.", "r²SCAN DFPT permittivity and Born charges with their ground state (6 atoms, 196 k-points, further k-points of its own for the field's response): 20 s on 4 vCPUs (AMD EPYC).", "phonopy, phonon spectrum and thermal properties from given force constants (6 atoms): 2 s on 4 vCPUs (AMD EPYC).", "phonopy, phonon density of states from given force constants (6 atoms): 3 s on 4 vCPUs (AMD EPYC).", "phonopy, phonon dispersion from given force constants (6 atoms): 1 s on 4 vCPUs (AMD EPYC).", "Together these used 1.7 vCPU-hours."]}}